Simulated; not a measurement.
{"formula": "Zr3TiSe8", "space_group": "R-3m", "property": "electric field gradients and quadrupole couplings", "method": {"name": "r²SCAN+rVV10", "program": "dft", "known_error": "In our tests on 74 crystals, 83 quadrupole couplings of various elements lay typically 10% from the measured ones, and within 25% four times in five, though small ones can be far off."}, "notes": ["The gradients are for atoms at rest. Vzz is the tensor's principal value of largest size. A coupling is the size of eQVzz/h, for the isotope's tabulated quadrupole moment Q (Stone, IAEA, INDC(NDS)-0833, 2021). A site's number counts its element's sites in the structure's order."], "caution": "The crystal's structure or ground state is in some doubt; see the notes after the results.", "structure": {"cell": {"a": 7.473, "c": 18.978}, "sites": [["Zr", "9d", 0.5, 0, 0.5], ["Ti", "3b", 0, 0, 0.5], ["Se", "6c", 0, 0, 0.2503], ["Se", "18h", 0.1606, 0.8394, 0.5813]], "relaxed_in": "r²SCAN+rVV10", "starting_structure": "a calculated one from the Alexandria database"}, "values": {"sites": {"Zr": {"Vzz_1e21_V_per_m2": -2.45, "asymmetry": 0.06, "isotope": "91Zr", "quadrupole_coupling_size_MHz": 10.4, "highest_NQR_line_MHz": 3.13}, "Ti": {"Vzz_1e21_V_per_m2": -1.53, "asymmetry": 0.0, "Vzz_axis": "along c", "isotope": "49Ti", "quadrupole_coupling_size_MHz": 9.11, "highest_NQR_line_MHz": 1.95}, "Se1": {"Vzz_1e21_V_per_m2": 0.56, "asymmetry": 0.01}, "Se2": {"Vzz_1e21_V_per_m2": 4.64, "asymmetry": 0.01}}}, "ground_state": {"method": "r²SCAN+rVV10", "program": "dft", "energy_above_hull_meV_per_atom": 25, "magnetic_order": "none"}, "notes_on_the_results": {"notes": ["The remaining notes are on the crystal's structure and ground state.", "The crystal's relaxation began in space group C2/m with 12 atoms in the primitive cell, and ended within 0.03 Å of the higher symmetry of space group R-3m.", "In r²SCAN+rVV10, a gap as narrow as this crystal's is often half the real one, or less."]}, "run_times": {"this_property": ["r²SCAN+rVV10 single point with electric field gradients (12 atoms, 5×5×5 k-mesh): 13 s on 16 vCPUs (AMD EPYC)."]}}